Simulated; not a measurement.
{"formula": "Sr3Ge2N2", "space_group": "P2_1/m", "property": "electric field gradients and quadrupole couplings", "method": {"name": "r²SCAN", "program": "dft", "known_error": "In our tests on 74 crystals, 83 quadrupole couplings of various elements lay typically 10% from the measured ones, and within 25% four times in five, though small ones can be far off."}, "notes": ["The gradients are for atoms at rest. Vzz is the tensor's principal value of largest size. A coupling is the size of eQVzz/h, for the isotope's tabulated quadrupole moment Q (Stone, IAEA, INDC(NDS)-0833, 2021). A site's number counts its element's sites in the structure's order."], "values": {"sites": {"Sr1": {"Vzz_1e21_V_per_m2": -6.5, "asymmetry": 0.62, "isotope": "87Sr", "quadrupole_coupling_size_MHz": 48.0, "highest_NQR_line_MHz": 7.74}, "Sr2": {"Vzz_1e21_V_per_m2": 6.84, "asymmetry": 0.15, "isotope": "87Sr", "quadrupole_coupling_size_MHz": 50.5, "highest_NQR_line_MHz": 8.4}, "Sr3": {"Vzz_1e21_V_per_m2": 1.23, "asymmetry": 0.53, "isotope": "87Sr", "quadrupole_coupling_size_MHz": 9.09, "highest_NQR_line_MHz": 1.48}, "Ge1": {"Vzz_1e21_V_per_m2": 15.1, "asymmetry": 0.73, "isotope": "73Ge", "quadrupole_coupling_size_MHz": 71.5, "highest_NQR_line_MHz": 11.4}, "Ge2": {"Vzz_1e21_V_per_m2": -4.92, "asymmetry": 0.6, "isotope": "73Ge", "quadrupole_coupling_size_MHz": 23.3, "highest_NQR_line_MHz": 3.77}, "N1": {"Vzz_1e21_V_per_m2": -2.65, "asymmetry": 0.78, "Vzz_axis": "at 79° to its shortest bond (to Ge)", "isotope": "14N", "quadrupole_coupling_size_MHz": 1.31, "highest_NQR_line_MHz": 1.24}, "N2": {"Vzz_1e21_V_per_m2": -2.82, "asymmetry": 0.66, "Vzz_axis": "at 84° to its shortest bond (to Ge)", "isotope": "14N", "quadrupole_coupling_size_MHz": 1.39, "highest_NQR_line_MHz": 1.28}}}, "structure": {"cell": {"a": 9.041, "b": 3.884, "c": 9.637, "beta": 112.46}, "sites": [["Sr", "2e", 0.0198, 0.25, 0.1702], ["Sr", "2e", 0.6193, 0.25, 0.8537], ["Sr", "2e", 0.8168, 0.25, 0.4433], ["Ge", "2e", 0.2568, 0.25, 0.8482], ["Ge", "2e", 0.4159, 0.25, 0.4436], ["N", "2e", 0.0694, 0.25, 0.6741], ["N", "2e", 0.1842, 0.25, 0.0067]], "relaxed_in": "r²SCAN", "starting_structure": "a measured one from the Crystallography Open Database"}, "ground_state": {"method": "r²SCAN", "program": "dft", "energy_above_hull_meV_per_atom": 0, "magnetic_order": "none"}, "notes_on_the_results": {"notes": ["By Löwdin's projections, N1's p orbital along the axis of Vzz holds 1.49 electrons, and the two across it 1.36 each on average; N2's p orbital along the axis of Vzz holds 1.50 electrons, and the two across it 1.36 each on average. These counts move charge from anions to cations, so they compare only between sites with like neighbours, and to about 0.03 electron. So small an imbalance says little about the gradient.", "At Sr1, Sr2, Sr3, Ge1 and Ge2, a coarser mesh of k-points may change the gradient by up to a quarter, or by 0.04 × 10²¹ V/m² where it is small."]}, "run_times": {"this_property": ["r²SCAN single point with electric field gradients, 2 runs (14 atoms): 14 s (280 k-points) and 18 s (576 k-points) on 16 vCPUs (AMD EPYC).", "r²SCAN single point (14 atoms, 280 k-points): 15 s on 16 vCPUs (AMD EPYC).", "Together these used 13 vCPU-minutes."]}}